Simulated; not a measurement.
{"formula": "Au3F8", "space_group": "P2_1/c", "property": "electric field gradients and quadrupole couplings", "method": {"name": "r²SCAN+rVV10", "program": "dft", "known_error": "These runs use the DFT code's usual PAW data, as the ground state did."}, "notes": ["The gradients are for atoms at rest. Vzz is the tensor's principal value of largest size. A coupling is the size of eQVzz/h, for the isotope's tabulated quadrupole moment Q (Stone, IAEA, INDC(NDS)-0833, 2021). A site's number counts its element's sites in the structure's order.", "Spin–orbit coupling is left out, which can move the gradients at and beside Au. In our tests it moved some heavy elements' by next to nothing, and Bi's in Bi₂Se₃ by over half.", "The gradients are those of the magnetic state, whose order, uneven filling of the orbitals or slight distortion can give a site a gradient or an asymmetry that the structure's symmetry forbids. Where it makes a site's atoms differ, the largest is given. An NQR line leaves out the hyperfine field of that order, which would split it.", "The remaining notes are on the crystal's structure and ground state.", "Without a U, the gap in r²SCAN+rVV10 of a compound with moments on an open d shell can be several times too narrow.", "r²SCAN+rVV10 can choose the wrong magnetic order, or give one to a crystal that really has none."], "caution": "The crystal's structure or ground state is in some doubt; see the notes after the results.", "structure": {"cell": {"a": 5.117, "b": 10.645, "c": 7.63, "beta": 132.19}, "sites": [["Au", "2a", 0, 0, 0], ["Au", "4e", 0.1346, 0.1805, 0.4523], ["F", "4e", 0.0545, 0.6553, 0.7052], ["F", "4e", 0.1832, 0.5976, 0.3599], ["F", "4e", 0.3384, 0.0223, 0.6067], ["F", "4e", 0.4178, 0.2306, 0.2468]], "relaxed_in": "r²SCAN+rVV10", "starting_structure": "a measured one from the Crystallography Open Database"}, "values": {"sites": {"Au1": {"Vzz_1e21_V_per_m2": -25.4, "asymmetry": 0.34, "Vzz_axis": "at 84° to its shortest bond (to F)", "isotope": "197Au", "quadrupole_coupling_size_MHz": 335, "highest_NQR_line_MHz": 171}, "Au2": {"Vzz_1e21_V_per_m2": -25.5, "asymmetry": 0.13, "Vzz_axis": "at 89° to its shortest bond (to F)", "isotope": "197Au", "quadrupole_coupling_size_MHz": 337, "highest_NQR_line_MHz": 169}, "F1": {"Vzz_1e21_V_per_m2": 17.7, "asymmetry": 0.76}, "F2": {"Vzz_1e21_V_per_m2": 18.7, "asymmetry": 0.75}, "F3": {"Vzz_1e21_V_per_m2": 25.7, "asymmetry": 0.08}, "F4": {"Vzz_1e21_V_per_m2": 24.4, "asymmetry": 0.06}}}, "ground_state": {"method": "r²SCAN+rVV10", "program": "dft", "energy_above_hull_meV_per_atom": 0, "magnetic_order": "ferromagnetic", "kind_of_order_is_decided_in_this_method": false}, "notes_on_the_results": {"notes": ["By Löwdin's projections in the DFT code, Au1's d orbitals hold 9.22 electrons, and dxy + dx²−y² − (dxz + dyz)/2 − dz² is −0.59, with z along the axis of Vzz; Au2's d orbitals hold 8.83 electrons, and dxy + dx²−y² − (dxz + dyz)/2 − dz² is −0.90, with z along the axis of Vzz. These counts move charge from anions to cations, so they compare only between sites with like neighbours, and to about 0.03 electron. A positive imbalance makes Vzz more positive, but uneven p orbitals, which aren't counted, often outweigh it.", "The gradient at Au1 and Au2 is less sure than the known error says. Those of linear gold(I) were 11 to 38% too small, and those of square-planar gold(III) up to 1.9 mm/s off, most of all where the measured one is near zero.", "The remaining notes are on the crystal's structure and ground state.", "The magnetic order is undecided, since the lowest states are too close to rank with confidence.", "The gap depends on the order: in r²SCAN+rVV10 and on the same k-points, another state, with opposed spins and no net moment, has a gap that is 0.07 eV wider."]}, "run_times": {"this_property": ["r²SCAN+rVV10 single point with electric field gradients (22 atoms, 128 k-points, spin-polarised): 30 s on 16 vCPUs (Intel Xeon).", "r²SCAN+rVV10 single point (22 atoms, 128 k-points, spin-polarised): 46 s on 16 vCPUs (AMD EPYC).", "Together these used 20 vCPU-minutes."]}}